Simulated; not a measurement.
{"formula": "Pt2Ge", "space_group": "Pnma", "property": "electric field gradients and quadrupole couplings", "method": {"name": "r²SCAN", "program": "dft", "known_error": "These runs use's own PAW data, which differ from the ground state's."}, "notes": ["The gradients are for atoms at rest. Vzz is the tensor's principal value of largest size. A coupling is the size of eQVzz/h, for the isotope's tabulated quadrupole moment Q (Stone, IAEA, INDC(NDS)-0833, 2021). A site's number counts its element's sites in the structure's order.", "Spin–orbit coupling is left out, which can move the gradients at and beside Pt. In our tests it moved some heavy elements' by next to nothing, and Bi's in Bi₂Se₃ by over half."], "caution": "Some of these results are doubtful; see the notes after them.", "values": {"sites": {"Pt1": {"Vzz_1e21_V_per_m2": -3.1, "asymmetry": 0.03, "Vzz_axis": "at 19° to its shortest bond (to Ge)"}, "Pt2": {"Vzz_1e21_V_per_m2": 4.77, "asymmetry": 0.24, "Vzz_axis": "at 62° to its shortest bond (to Ge)"}, "Ge": {"Vzz_1e21_V_per_m2": 7.64, "asymmetry": 0.8, "isotope": "73Ge", "quadrupole_coupling_size_MHz": 36.2, "highest_NQR_line_MHz": 5.71}}}, "structure": {"cell": {"a": 6.64, "b": 3.531, "c": 8.007}, "sites": [["Pt", "4c", 0.0401, 0.25, 0.1458], ["Pt", "4c", 0.115, 0.25, 0.6038], ["Ge", "4c", 0.2466, 0.25, 0.8876]], "relaxed_in": "r²SCAN", "starting_structure": "a calculated one from the Alexandria database"}, "ground_state": {"method": "r²SCAN", "program": "dft", "energy_above_hull_meV_per_atom": 76, "magnetic_order": "none"}, "notes_on_the_results": {"notes": ["By Löwdin's projections in the DFT code, Pt1's d orbitals hold 9.08 electrons, and dxy + dx²−y² − (dxz + dyz)/2 − dz² is +0.09, with z along the axis of Vzz; Pt2's d orbitals hold 9.03 electrons, and dxy + dx²−y² − (dxz + dyz)/2 − dz² is +0.01, with z along the axis of Vzz. These counts move charge from anions to cations, so they compare only between sites with like neighbours, and to about 0.03 electron. A positive imbalance makes Vzz more positive, but uneven p orbitals, which aren't counted, often outweigh it.", "The gradient at Pt1 and Pt2 is what is left of large parts that cancel.", "At Ge, a coarser mesh of k-points may change the gradient by up to a quarter, or by 0.04 × 10²¹ V/m² where it is small.", "We haven't compared a gradient at Pt1 and Pt2 with measurement, so the known error doesn't cover it.", "The remaining notes are on the crystal's structure and ground state.", "The crystal lies 76 meV per atom above another structure of this formula, one built by analogy with a form of Pt₂Si, in space group I4/mmm."]}, "run_times": {"this_property": ["r²SCAN single point with electric field gradients (12 atoms, 1,008 k-points): 74 s on 4 vCPUs (Intel Xeon).", "r²SCAN single point with electric field gradients on a coarser k-mesh as a check (12 atoms, 480 k-points): 28 s on 4 vCPUs (Intel Xeon).", "r²SCAN single point (12 atoms, 480 k-points): 15 s on 16 vCPUs (AMD EPYC).", "Together these used 11 vCPU-minutes."]}}